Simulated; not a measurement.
{"formula": "MnInHfS3", "space_group": "Cmcm", "property": "phonon spectrum", "method": {"name": "harmonic phonons by finite displacements in r²SCAN", "program": "The DFT code for the forces and phonopy 4.13 for the interpolation, with our own scripts for the force constants and sums", "known_error": "In our tests on crystals that r²SCAN makes magnetic metals, the highest optical frequency at Γ, without any longitudinal shift, was typically 4% from the measured one and at worst 19% (12 crystals), but it gave a stable ferromagnet (hcp Co) a large imaginary mode in two programs."}, "notes": ["The force constants are from frozen waves at 6 distinct wavevectors, on a superlattice that is at least 7 Å across. The softest waves were calculated again with more k-points.", "The electrons are smeared by 0.15 eV, which weakens any anomaly that comes from the Fermi surface.", "On a superlattice under 10 Å across the displacements may be off by 5% or more, since it has few of the long waves on which they rest.", "The sums over the modes are given whether or not the crystal survives to each temperature, and leave out anharmonicity, thermal expansion, the electrons' part and the spins' part.", "The k-points can move a metal's low modes far: in our tests a denser mesh raised one by half in one metal, and made a large imaginary one real in another.", "An instability that the Fermi surface causes between the calculated wavevectors could be missed, as could a weak one to a uniform strain.", "The Debye temperature is that of a Debye spectrum with the same mean frequency, and can lie far from the usual one, which rests on the sound waves.", "The dispersion's lines are in the reciprocal axes of the conventional cell, and run from Γ up to the wave that doubles the primitive cell. A point with * is interpolated, which is least sure for the lowest branches, and can make a real mode imaginary. On a superlattice under 10 Å across, a low mode with * can be off by half or more, as one was in our test of HfVGe.", "Wavevectors q are in the reciprocal axes of the conventional cell. After ≡ comes the shortest equivalent one.", "The values leave out spin–orbit coupling.", "The remaining notes are on the crystal's structure and ground state.", "Without a U, r²SCAN can turn an insulating sulfide or selenide with moments into a metal, as r²SCAN did GaV₄S₈ in our tests, though most such metals had no gap in HSE06 either.", "r²SCAN can give a metal moments that are too large, or that the real one lacks, and can choose the wrong order."], "caution": "The crystal's structure or ground state is in some doubt; see the notes after the results.", "structure": {"cell": {"a": 3.637, "b": 13.741, "c": 10.045}, "sites": [["Mn", "4c", 0, 0.4069, 0.25], ["In", "4c", 0, 0.7282, 0.25], ["Hf", "4a", 0, 0, 0], ["S", "4c", 0, 0.0295, 0.25], ["S", "8f", 0, 0.37, 0.0189]], "relaxed_in": "r²SCAN", "starting_structure": "a calculated one from the Open Quantum Materials Database"}, "values": {"has_imaginary_modes": false, "highest_frequency_cm-1": 365, "optical_frequencies_at_gamma_cm-1": [34, 37, 41, 54, 55, 61, 62, 65, 72, 99, 103, 104, 111, 113, 131, 195, 202, 219, 221, 230, 237, 243, 243, 243, 251, 265, 282, 288, 294, 316, 318, 335, 363], "frequencies_at_zone_boundary_cm-1": {"q = (1, 0, 0) ≡ (0, 1, 0)": [20, 33, 33, 36, 40, 43, 49, 57, 58, 64, 78, 86, 94, 101, 103, 109, 119, 124, 199, 204, 213, 224, 231, 239, 240, 240, 243, 257, 275, 276, 296, 304, 305, 316, 336, 362], "q = (0, 0, 1/2)": [31, 31, 31, 31, 45, 45, 48, 48, 60, 60, 82, 82, 97, 97, 100, 100, 131, 131, 198, 198, 226, 226, 230, 230, 240, 240, 243, 243, 272, 272, 294, 294, 316, 316, 349, 349], "q = (1, 0, 1/2) ≡ (0, 1, 1/2)": [31, 31, 37, 37, 49, 49, 53, 53, 62, 62, 75, 75, 101, 101, 102, 102, 127, 127, 201, 201, 228, 228, 229, 229, 240, 240, 245, 245, 270, 270, 299, 299, 315, 315, 348, 348], "q = (1/2, 1/2, 0)": [35, 39, 53, 55, 61, 63, 64, 69, 78, 93, 93, 108, 111, 117, 119, 123, 130, 137, 217, 218, 222, 245, 254, 258, 258, 259, 264, 266, 282, 283, 293, 296, 307, 309, 311, 365], "q = (1/2, 1/2, 1/2)": [37, 37, 54, 54, 61, 61, 69, 69, 82, 82, 105, 105, 107, 107, 117, 117, 137, 137, 215, 215, 238, 238, 251, 251, 259, 259, 261, 261, 286, 286, 288, 288, 313, 313, 339, 339]}, "dispersion_cm-1": {"(ζ, 0, 0)": {"ζ = 0": [0, 0, 0, 34, 37, 41, 54, 55, 61, 62, 65, 72, 99, 103, 104, 111, 113, 131, 195, 202, 219, 221, 230, 237, 243, 243, 243, 251, 265, 282, 288, 294, 316, 318, 335, 363], "ζ = 1/2*": [35, 38, 52, 56, 62, 63, 64, 69, 78, 93, 93, 108, 111, 117, 119, 123, 130, 137, 217, 218, 222, 245, 253, 258, 258, 259, 265, 265, 283, 285, 289, 298, 307, 309, 311, 365], "ζ = 1": [20, 33, 33, 36, 40, 43, 49, 57, 58, 64, 78, 86, 94, 101, 103, 109, 119, 124, 199, 204, 213, 224, 231, 239, 240, 240, 243, 257, 275, 276, 296, 304, 305, 316, 336, 362]}, "(0, ζ, 0)": {"ζ = 0": [0, 0, 0, 34, 37, 41, 54, 55, 61, 62, 65, 72, 99, 103, 104, 111, 113, 131, 195, 202, 219, 221, 230, 237, 243, 243, 243, 251, 265, 282, 288, 294, 316, 318, 335, 363], "ζ = 1/2*": [13, 22, 32, 34, 37, 41, 47, 54, 63, 64, 73, 76, 100, 100, 103, 111, 115, 128, 197, 203, 216, 222, 231, 238, 241, 241, 243, 253, 270, 279, 293, 295, 314, 317, 336, 363], "ζ = 1": [20, 33, 33, 36, 40, 43, 49, 57, 58, 64, 78, 86, 94, 101, 103, 109, 119, 124, 199, 204, 213, 224, 231, 239, 240, 240, 243, 257, 275, 276, 296, 304, 305, 316, 336, 362]}, "(0, 0, ζ)": {"ζ = 0": [0, 0, 0, 34, 37, 41, 54, 55, 61, 62, 65, 72, 99, 103, 104, 111, 113, 131, 195, 202, 219, 221, 230, 237, 243, 243, 243, 251, 265, 282, 288, 294, 316, 318, 335, 363], "ζ = 1/4*": [16, 19, 33, 34, 42, 43, 50, 52, 57, 62, 69, 80, 98, 99, 102, 107, 120, 132, 196, 201, 222, 222, 229, 237, 240, 243, 243, 246, 268, 278, 290, 296, 314, 318, 339, 359], "ζ = 1/2": [31, 31, 31, 31, 45, 45, 48, 48, 60, 60, 82, 82, 97, 97, 100, 100, 131, 131, 198, 198, 226, 226, 230, 230, 240, 240, 243, 243, 272, 272, 294, 294, 316, 316, 349, 349]}}, "density_of_states": {"bin_width_cm-1": 20, "percent_of_modes": [0, 7, 10, 10, 7, 11, 5, 0, 0, 0, 5, 8, 13, 7, 7, 6, 2, 2, 1]}, "mean_frequency_cm-1": 173, "mean_frequency_by_element_cm-1": {"Mn": 151, "In": 51, "Hf": 101, "S": 246}, "debye_temperature_of_the_mean_frequency_K": 333, "widest_gap_cm-1": 57, "branch_groups": [{"branches": 18, "range_cm-1": [0, 138], "kinetic_energy_percent": {"In": 33, "Hf": 30, "Mn": 23, "S": 13}}, {"branches": 18, "range_cm-1": [195, 365], "kinetic_energy_percent": {"S": 87, "Mn": 10}}], "zero_point_energy_meV_per_atom": 32.3, "vibrational_free_energy_meV_per_atom": {"50 K": 31, "100 K": 26, "200 K": 4, "298 K": -28, "600 K": -170, "1000 K": -417}, "vibrational_entropy_J_per_K_mol_atoms": {"50 K": 6.0, "100 K": 14.2, "200 K": 27.1, "298 K": 36.0, "600 K": 52.8, "1000 K": 65.3}, "isochoric_heat_capacity_J_per_K_mol_atoms": {"50 K": 8.7, "100 K": 15.3, "200 K": 21.3, "298 K": 23.1, "600 K": 24.5, "1000 K": 24.8}, "isochoric_specific_heat_at_298_K_J_per_g_K": 0.312, "mean_on_site_force_constant_N_per_m": {"Mn": 93, "In": 20, "Hf": 144, "S": 124}, "rms_displacement_along_one_axis_at_298_K_Å": {"Mn": 0.116, "In": 0.18, "Hf": 0.091, "S": 0.095}, "rms_displacement_along_one_axis_at_0_K_Å": {"Mn": 0.052, "In": 0.057, "Hf": 0.035, "S": 0.051}, "rms_displacement_by_axis_at_298_K_Å": {"Mn": {"a": 0.121, "b": 0.136, "c": 0.086}, "In": {"a": 0.185, "b": 0.14, "c": 0.208}, "Hf": {"a": 0.08, "b": 0.104, "c": 0.086}, "S": {"a": 0.094, "b": 0.107, "c": 0.084}}}, "ground_state": {"method": "r²SCAN", "program": "dft", "energy_above_hull_meV_per_atom": 121, "magnetic_order": "antiferromagnetic"}, "notes_on_the_results": {"notes": ["The zone's boundary is listed only where a wave doubles the cell. The softest mode there has 35% of its kinetic energy on Hf, 35% on In, 19% on S and 11% on Mn, and moves the atoms mostly along a. In moves furthest.", "The forces are those of its calculated antiferromagnetic order at 0 K.", "The remaining notes are on the crystal's structure and ground state.", "The crystal's relaxation moved far from the starting structure."]}, "run_times": {"this_property": ["r²SCAN single point, 71 runs (spin-polarised): from 66 s (24 atoms, 160 k-points) to 19 min (48 atoms, 192 k-points) on 16 vCPUs, summing to 6.9 h.", "phonopy, phonon spectrum and thermal properties from given force constants (12 atoms): 1 s on 4 vCPUs (AMD EPYC).", "phonopy, phonon density of states from given force constants (12 atoms): 1 s on 4 vCPUs (AMD EPYC).", "phonopy, phonon dispersion from given force constants (12 atoms): 2 s on 4 vCPUs (AMD EPYC).", "Together these used 110 vCPU-hours."]}}